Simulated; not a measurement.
{"formula": "Co2PtSe4", "space_group": "Fd-3m", "property": "electric field gradients and quadrupole couplings", "method": {"name": "r²SCAN", "program": "dft", "known_error": "In our tests on 74 crystals, 83 quadrupole couplings of various elements lay typically 10% from the measured ones, and within 25% four times in five, though small ones can be far off."}, "notes": ["The gradients are for atoms at rest. Vzz is the tensor's principal value of largest size. A coupling is the size of eQVzz/h, for the isotope's tabulated quadrupole moment Q (Stone, IAEA, INDC(NDS)-0833, 2021).", "Spin–orbit coupling is left out, which can move the gradients at and beside Pt. In our tests it moved some heavy elements' by next to nothing, and Bi's in Bi₂Se₃ by over half."], "caution": "Some of these results are doubtful; see the notes after them.", "values": {"sites": {"Co": {"Vzz_1e21_V_per_m2": -1.77, "asymmetry": 0.0, "Vzz_axis": "along ⟨111⟩", "isotope": "59Co", "quadrupole_coupling_size_MHz": 18.0, "highest_NQR_line_MHz": 3.86}, "Pt": {"Vzz_1e21_V_per_m2": 0.0}, "Se": {"Vzz_1e21_V_per_m2": 10.1, "asymmetry": 0.0}}}, "structure": {"origin_choice": 2, "cell": {"a": 10.036}, "sites": [["Co", "16c", 0, 0, 0], ["Pt", "8b", 0.375, 0.375, 0.375], ["Se", "32e", 0.2359, 0.2359, 0.2359]], "relaxed_in": "r²SCAN", "starting_structure": "a guess, made by putting other elements into a known structure and scaling its cell"}, "ground_state": {"method": "r²SCAN", "program": "dft", "energy_above_hull_meV_per_atom": 61, "magnetic_order": "none"}, "notes_on_the_results": {"notes": ["Among the atoms of Co, Vzz lies along 4 different directions.", "By Löwdin's projections, Co's d orbitals hold 7.87 electrons, and dxy + dx²−y² − (dxz + dyz)/2 − dz² is −0.03, with z along the axis of Vzz. These counts move charge from anions to cations, so they compare only between sites with like neighbours, and to about 0.03 electron. A positive imbalance makes Vzz more positive, but uneven p orbitals, which aren't counted, often outweigh it.", "At Se, a coarser mesh of k-points may change the gradient by up to a quarter, or by 0.04 × 10²¹ V/m² where it is small."]}, "run_times": {"this_property": ["r²SCAN single point with electric field gradients, 2 runs (14 atoms): 25 s (7×7×7 k-mesh) and 36 s (9×9×9 k-mesh) on 4 vCPUs (Intel Xeon).", "r²SCAN single point (14 atoms, 7×7×7 k-mesh): 31 s on 4 vCPUs (Intel Xeon).", "Together these used 6.1 vCPU-minutes."]}}